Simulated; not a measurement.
{"formula": "CaScIrO6", "space_group": "P-31c", "property": "surface energy and work function", "of": {"face": "(1 0 -1 2)", "termination": "O, with O at 1.07 Å, O at 1.16 Å and O at 1.45 Å beneath it as cut"}, "method": {"name": "r²SCAN on a slab", "program": "dft"}, "notes": ["The cut isn't flat, but goes round some atoms.", "The cut breaks 8.5 Ca–O (2.36 Å) and 5.7 Sc–O (2.09 Å) bonds per nm², for the two new faces together.", "The slab is bare and stoichiometric. A learned potential (PET-OMat) chose its cut and starting positions, from which r²SCAN relaxed it.", "The values leave out spin–orbit coupling.", "The remaining notes are on the crystal's structure and ground state.", "Without a U, r²SCAN can turn an insulating oxide or halide with moments into a metal.", "The magnetic orders were compared without spin–orbit coupling, which is strong on Ir, and can change which is lowest.", "r²SCAN can give a metal moments that are too large, or that the real one lacks, and can choose the wrong order."], "caution": "Some of these results are doubtful; see the notes after them.", "values": {"surface_energy_J_per_m2": null, "work_function_eV": null}, "structure": {"cell": {"a": 5.27, "c": 9.759}, "sites": [["Ca", "2b", 0, 0, 0], ["Sc", "2c", "1/3", "2/3", 0.25], ["Ir", "2d", "2/3", "1/3", 0.25], ["O", "12i", 0.0279, 0.3771, 0.6409]], "relaxed_in": "r²SCAN", "starting_structure": "a calculated one from the Alexandria database", "slab": {"atoms": 72, "thickness_A": 13.3, "surface_cell": {"a": 5.27, "b": 13.36, "gamma": 90.0}}}, "ground_state": {"method": "r²SCAN", "program": "dft", "energy_above_hull_meV_per_atom": 92, "magnetic_order": "ferromagnetic"}, "notes_on_the_results": {"notes": ["More than 3.5 Å below the face, neighbouring atoms move 0.5 Å against each other as the slab relaxes, so it may no longer be a piece of this crystal. So its figures are unreliable, and none is given as a value.", "The remaining notes are on the crystal's structure and ground state.", "The Ir ions lie on a symmetry axis and, by a rough count from the net moment, may have their d level partly filled. Uniform strains that split it led to no clearly lower state, but no run started from a Jahn–Teller distortion that alternates from ion to ion. So r²SCAN could have missed a gap that needs such a distortion, or an order of the orbitals or charges."], "on_the_method": {"known_error": "None applies, since it gives no value."}}, "run_times": {"this_property": ["The learned potential PET-OMat, first guess at the structure, which DFT may not use (18 atoms): 36 s on 4 vCPUs (AMD EPYC).", "The learned potential PET-OMat, screening and relaxations of candidate slabs, 4 runs: from 93 s (at most 96 atoms, 1 face) to 7.0 min (at most 96 atoms, 11 faces) on 16 vCPUs (AMD EPYC), summing to 17 min.", "r²SCAN relaxation in a fixed cell, 5 runs (spin-polarised, cell with vacuum): from 77 s (36 atoms, 49 k-points, 5 steps) to 4.7 min (72 atoms, 21 k-points, 9 steps) on 16 vCPUs, summing to 16 min.", "r²SCAN single point, 9 runs (spin-polarised): from 19 s (18 atoms, 847 k-points) to 9.8 min (72 atoms, 55 k-points, cell with vacuum) on 16 vCPUs, summing to 30 min.", "Together these used 17 vCPU-hours.", "These runs were for 5 cuts of its faces together."]}}